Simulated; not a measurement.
{"series": "Guests put into the same voids of amorphous Ta₄N₅, in which only the guest changes", "guest": "Pd", "host": "amorphous Ta₄N₅", "what": "One extra Pd atom, put in turn into each cell's roomiest void and the roomiest that lies 4.5 Å or more from that, and the lowest way that was found out of the place in which it comes to rest. That can be the site of a host atom, which it has pushed away. These are single hops, often uphill or with neighbours moving too, and not a path across the film.", "method": "Plane-wave PAW DFT in our DFT code, in neutral cells at the host's own lattice, with a Gaussian smearing of 0.1 eV and no vibrational terms. r²SCAN relaxed the atoms to about 0.025 eV/Å, and ran climbing-image elastic bands to 0.06, at the one k-point (¼, ¼, ¼) and without the program's default test that a top has only one unstable direction. Its energies are single points with a search for lower electronic states, on a shifted 2×2×2 mesh, with a smooth cutoff centred on 510 eV, and are extrapolated to no smearing. PBEsol and RPBE have the same structures, scaled to the host's volume in that functional, with no relaxation or search of their own, so a very low barrier can come out negative. They start from r²SCAN's state, or for a foreign guest from V to Ni afresh, with a moment on it.", "search": "The learned potential PET-MAD-S 1.6 let the guest fall, up to six times, to any lower state that it found within 2 Å or behind a barrier under 0.3 eV. It then pulled it in up to 16 directions until it rested in a well 2 Å or more away, and relaxed up to six of those paths. r²SCAN ran up to four of the lowest. From r²SCAN's start, another learned potential then made bands to up to 32 points around the guest, and r²SCAN ran up to three of the lowest. Where r²SCAN met a lower start, both searches proposed again from there, for up to six rounds in all. r²SCAN's lowest band from the last start that moves the guest 1.8 Å or more is given, with any that ends in a well preferred. In 1 of the voids a like guest's result pointed to a much lower path or site, so its path, or its whole structure with this guest in its place, was tried too, with more rounds from any lower start. ", "definitions": "The solution energy is the cell's with the guest, less the host's and that of an atom of the guest's element. Where the host relaxed to a lower state once the guest was taken out, that state is the reference (host_settled_by_eV). The barrier is the path's top over its start, and the top over the element is the sum of those two. Any settling of the glass along the path counts in its top and end. An element's reference is its crystal, relaxed in each functional: face-centred cubic Pd (μB an atom: 0.4 in r²SCAN, 0.2 in PBEsol, 0.4 in RPBE, though the real metal is no magnet). A rate is (kT/h) exp(−barrier/kT), with that prefactor assumed, for a guest that is already at the start. It ignores the hop back, and so is no rate of diffusion. Neighbours lie within 0.45 Å of the sum of the two covalent radii. Charges and volumes are Bader's, and are null where the program warned of unstable basins at or beside the guest, and for Be, whose charges proved erratic. Moments are Hirshfeld's, and in a host that is otherwise no magnet a small one on the cell alone may be an artefact. atoms_near lists those within 3.6 Å of the guest, by their x, y and z from it in Å. band is at the one k-point, and gives each image's distance of the guest from its start in Å, and its energy in eV. Of the other bands, an unfinished one was usually stopped as too high, so its top is no saddle, and one to no well ends under 0.05 eV below its top. band's_warnings are the program's own codes. estimated_change_at_a_relaxed_volume_eV comes from the pressures and the bulk modulus, and isn't included in any value.", "lab_check": "This missed its check. It rests on three loose measurements of Cu's activation energy, with a mark of 25% on average. The last probably includes the energy of solution, and our mean top over the element is 58% under it. We found no value that we could use for amorphous Ta–N, Ta–Si–N, Ti–Si–N, W–N or a carbide. In 32 scored cases in metallic glasses the same barrier was on average 53% off, and too low in all. So these single hops' barriers and rates shouldn't be taken for those of long-range diffusion. No solution energy was checked.", "known_errors": "Sites differ, so in nitrides and carbides a case's mean solution energy has a standard error of about 0.24 eV (34% of its typical size), and its mean barrier one of 0.23 eV (18%). In other hosts those are 0.16 eV (26%) and 0.18 eV (16%). A missed path leaves a barrier too high, and a missed site leaves a solution energy too high and usually its barrier too low. A settling of the glass that no run exposed counts as binding, and leaves a solution energy too low. The later rounds of the search lowered the first round's top by over 0.1 eV in 161 of 791 voids. In 5% of hops the motion across the top is chiefly the host's, so the barrier of the guest's own step may differ. In 15 cases, a search twice as hard from another seed moved 90 solution energies by a mean of 0.24 eV (31% of their mean size): 22 down and 14 up by over 0.1 eV, and at worst by 2.0. It moved 88 barriers by a mean of 0.29 eV (22% of their mean size): 22 down and 24 up by over 0.1 eV, and at worst by 2.5. It moved those 15 cases' mean barriers by a mean of 0.16 eV (12% of their mean size). Going from the one k-point to the mesh moved 1309 barriers of voids and vacancies by a mean of 0.05 eV (5% of their mean size), and a 3×3×3 mesh then moved 16 voids' barriers by a mean of 0.02 eV (1% of their mean size). VASP's r²SCAN, on the same structures, differed from 23 barriers by a mean of 0.005 eV (0.5% of their mean size). The test of a top's order left 13 voids' barriers unchanged, 12 of them in metallic glasses. Three more, in trial cells of nitrides, gave no comparison, as the repeat found a lower start. No larger cell was tried.", "the_host": {"cells": "3 periodic cells with no surface, chosen from four or five for a low energy and no strong Bragg peak, though so small a cell can be partly ordered or demixed. Learned potentials quenched them from the melt (NEP89, under 1 GPa, at about 600 K/ps), with springs to keep hot anions from pairing. The learned PET-MAD-S 1.6 annealed each briefly and kept whichever of 330 or more local disturbances, swaps of unlike atoms among them, lowered it, and r²SCAN relaxed it to about zero stress. Such a glass can still settle further, and a deposited film can be more porous, less pure or crystalline.", "atoms_in_a_cell": {"N": 65, "Ta": 52}, "in_r²SCAN_without_spin": {"density_g_cm3": 12.26, "one_cell's_rough_bulk_modulus_GPa": 240, "states_at_the_Fermi_level_per_eV_and_atom": 0.22, "mean_Bader_charges_e": {"N": -1.66, "Ta": 2.08}}}, "over_the_voids": {"solution_energy_eV": {"count": 6, "r²SCAN's_range": [0.11, 0.94], "r²SCAN's_standard_error": 0.13, "methods'_agreement_beyond_0.05_eV": {"on_each_member's_sign": {"agree": 5, "disagree": 0, "too_close_to_tell": 1}, "on_each_pair's_order": {"agree": 11, "disagree": 1, "too_close_to_tell": 3}}}, "barrier_eV": {"count": 6, "r²SCAN's_range": [1.23], "r²SCAN's_standard_error": 0.11, "methods'_agreement_beyond_0.05_eV": {"on_each_member's_sign": {"agree": 6, "disagree": 0}, "on_each_pair's_order": {"agree": 9, "disagree": 3, "too_close_to_tell": 3}}}, "top_over_the_element_eV": {"count": 6, "r²SCAN's_range": [1.62], "r²SCAN's_standard_error": 0.18, "methods'_agreement_beyond_0.05_eV": {"on_each_member's_sign": {"agree": 6, "disagree": 0}, "on_each_pair's_order": {"agree": 13, "disagree": 1, "too_close_to_tell": 1}}}}, "voids": [{"cell": 1, "solution_energy_eV": {"r²SCAN": 0.39, "PBEsol": 0.08, "RPBE": 0.5}, "barrier_eV": {"r²SCAN": 1.68, "PBEsol": 1.53, "RPBE": 1.58}, "top_over_the_element_eV": {"r²SCAN": 2.07, "PBEsol": 1.61, "RPBE": 2.08}, "end_over_start_eV": {"r²SCAN": 1.44, "PBEsol": 1.28}, "log10_of_the_hop's_rate_per_s": {"100 °C": {"r²SCAN": -9.8, "PBEsol": -7.8, "RPBE": -8.5, "spread": 2.0}, "400 °C": {"r²SCAN": 0.5, "PBEsol": 1.7, "RPBE": 1.3, "spread": 1.2}}, "in_r²SCAN": {"start's_distance_from_the_void_Å": 2.6, "at_the_start": {"neighbours": {"N": {"count": 2, "shortest_Å": 2.26, "mean_Å": 2.27}, "Ta": {"count": 7, "shortest_Å": 2.69, "mean_Å": 2.82}}, "charge_e": -0.45, "volume_Å³": 17.5, "moment_μB": 0.0}, "host_atoms_displaced_over_1_Å_at_the_start": {}, "rise_in_the_cell's_pressure_on_insertion_GPa": 1.17, "estimated_change_at_a_relaxed_volume_eV": {"solution_energy": -0.02, "barrier": 0.0}, "at_the_top": {"neighbours": {"N": {"count": 2, "shortest_Å": 2.13, "mean_Å": 2.21}, "Ta": {"count": 8, "shortest_Å": 2.67, "mean_Å": 3.0}}, "charge_e": -0.01, "volume_Å³": 16.8, "moment_μB": 0.0}, "moving_most_across_the_top": "the guest", "at_the_end": {"neighbours": {"N": {"count": 3, "shortest_Å": 2.12, "mean_Å": 2.28}, "Ta": {"count": 9, "shortest_Å": 2.71, "mean_Å": 2.99}}, "charge_e": -0.03, "volume_Å³": 15.7, "moment_μB": 0.0}, "jump_Å": 2.66, "neighbours_left_behind": 5, "other_atoms_that_moved_over_1_Å": [], "band": [[0.0, 0.0], [0.4, 0.4], [1.1, 1.3], [1.6, 1.42], [2.0, 1.65], [2.5, 1.52], [2.7, 1.4]], "other_bands'_tops_eV": ["1.65", "2.07 (unfinished)", "2.31 (unfinished)", "2.33 (unfinished)"], "proposed_paths_that_gave_no_band": 2, "moved_with_spin": false, "rise_in_the_cell's_pressure_from_start_to_top_GPa": -0.06}}, {"cell": 1, "solution_energy_eV": {"r²SCAN": 0.94, "RPBE": 1.12}, "end_over_start_eV": {"PBEsol": 1.78, "RPBE": 1.46}, "log10_of_the_hop's_rate_per_s": {"100 °C": {"r²SCAN": -12.4, "PBEsol": -12.6, "RPBE": -7.2, "spread": 5.4}, "400 °C": {"r²SCAN": -0.9, "PBEsol": -1.0, "RPBE": 2.0, "spread": 3.0}}, "in_r²SCAN": {"start's_distance_from_the_void_Å": 0.8, "at_the_start": {"neighbours": {"N": {"count": 2, "shortest_Å": 2.18, "mean_Å": 2.22}, "Ta": {"count": 6, "shortest_Å": 2.6, "mean_Å": 2.89}}, "charge_e": -0.03, "volume_Å³": 17.4, "moment_μB": 0.0}, "host_atoms_displaced_over_1_Å_at_the_start": {"N": 1}, "rise_in_the_cell's_pressure_on_insertion_GPa": 2.56, "estimated_change_at_a_relaxed_volume_eV": {"solution_energy": -0.12, "barrier": -0.26}, "at_the_top": {"neighbours": {"N": {"count": 2, "shortest_Å": 2.13, "mean_Å": 2.19}, "Ta": {"count": 8, "shortest_Å": 2.6, "mean_Å": 3.02}}, "charge_e": -0.35, "volume_Å³": 18.2, "moment_μB": 0.0}, "moving_most_across_the_top": "Ta, 2.7 Å from the guest", "at_the_end": {"neighbours": {"N": {"count": 3, "shortest_Å": 2.15, "mean_Å": 2.28}, "Ta": {"count": 7, "shortest_Å": 2.67, "mean_Å": 2.87}}, "charge_e": -0.24, "volume_Å³": 17.1, "moment_μB": 0.0}, "jump_Å": 2.35, "neighbours_left_behind": 5, "other_atoms_that_moved_over_1_Å": ["Ta 1.1"], "band": [[0.0, 0.0], [0.8, 0.16], [1.7, 0.16], [1.9, 0.06], [1.9, 0.64], [2.1, 1.92], [2.4, 1.86]], "other_bands'_tops_eV": ["1.93", "2.61 (unfinished)", "2.63 (unfinished)"], "moved_with_spin": false, "rise_in_the_cell's_pressure_from_start_to_top_GPa": 2.0}}, {"cell": 2, "doubts": ["Some of these results are doubtful; see the notes after them."], "solution_energy_eV": {"r²SCAN": 0.11, "PBEsol": -0.01, "RPBE": 0.29}, "end_over_start_eV": {"r²SCAN": 1.25, "PBEsol": 1.05, "RPBE": 1.13}, "log10_of_the_hop's_rate_per_s": {"100 °C": {"r²SCAN": -7.5, "PBEsol": -4.4, "RPBE": -4.9, "spread": 3.1}, "400 °C": {"r²SCAN": 1.8, "PBEsol": 3.6, "RPBE": 3.3, "spread": 1.8}}, "host_settled_by_eV": {"r²SCAN": 0.79}, "in_r²SCAN": {"start's_distance_from_the_void_Å": 0.8, "at_the_start": {"neighbours": {"N": {"count": 2, "shortest_Å": 2.2, "mean_Å": 2.34}, "Ta": {"count": 7, "shortest_Å": 2.65, "mean_Å": 2.9}}, "charge_e": -0.42, "volume_Å³": 18.4, "moment_μB": 0.0}, "host_atoms_displaced_over_1_Å_at_the_start": {"Ta": 1}, "rise_in_the_cell's_pressure_on_insertion_GPa": 0.85, "estimated_change_at_a_relaxed_volume_eV": {"solution_energy": 0.0, "barrier": -0.03}, "at_the_top": {"neighbours": {"N": {"count": 3, "shortest_Å": 2.11, "mean_Å": 2.24}, "Ta": {"count": 7, "shortest_Å": 2.57, "mean_Å": 2.83}}, "charge_e": -0.3, "volume_Å³": 16.7, "moment_μB": 0.0}, "moving_most_across_the_top": "N, 4.5 Å from the guest", "at_the_end": {"neighbours": {"N": {"count": 3, "shortest_Å": 2.09, "mean_Å": 2.18}, "Ta": {"count": 9, "shortest_Å": 2.64, "mean_Å": 2.96}}, "charge_e": -0.33, "volume_Å³": 16.7, "moment_μB": 0.0}, "jump_Å": 2.14, "neighbours_left_behind": 4, "other_atoms_that_moved_over_1_Å": [], "band": [[0.0, 0.0], [0.0, 0.02], [0.2, 0.04], [1.2, 1.31], [1.9, 1.26], [2.0, 1.4], [2.1, 1.16]], "other_bands'_tops_eV": ["2.05", "2.46", "2.46 (unfinished)", "3.70 (unfinished)"], "moved_with_spin": false, "rise_in_the_cell's_pressure_from_start_to_top_GPa": 0.91}, "notes_on_the_results": {"doubts": ["The motion across the top is chiefly that of other atoms, so the barrier of the hopping atom's own step may differ.", "The host settled by 0.8 eV around this guest, so its cell is no longer quite the one that other guests met."]}}, {"cell": 2, "barrier_eV": {"r²SCAN": 1.23, "PBEsol": 1.22, "RPBE": 1.14}, "end_over_start_eV": {"r²SCAN": 0.37, "PBEsol": 0.19, "RPBE": 0.29}, "log10_of_the_hop's_rate_per_s": {"100 °C": {"r²SCAN": -3.7, "PBEsol": -3.6, "RPBE": -2.5, "spread": 1.2}, "400 °C": {"r²SCAN": 4.0, "PBEsol": 4.0, "RPBE": 4.6, "spread": 0.6}}, "in_r²SCAN": {"start's_distance_from_the_void_Å": 0.4, "at_the_start": {"neighbours": {"N": {"count": 2, "shortest_Å": 2.35, "mean_Å": 2.44}, "Ta": {"count": 7, "shortest_Å": 2.58, "mean_Å": 2.81}}, "charge_e": -0.71, "volume_Å³": 18.9, "moment_μB": 0.0}, "host_atoms_displaced_over_1_Å_at_the_start": {"N": 1}, "rise_in_the_cell's_pressure_on_insertion_GPa": 2.59, "estimated_change_at_a_relaxed_volume_eV": {"solution_energy": -0.12, "barrier": -0.02}, "at_the_top": {"neighbours": {"Ta": {"count": 5, "shortest_Å": 2.47, "mean_Å": 2.75}}, "charge_e": -0.56, "volume_Å³": 19.9, "moment_μB": 0.0}, "moving_most_across_the_top": "the guest", "at_the_end": {"neighbours": {"N": {"count": 3, "shortest_Å": 2.22, "mean_Å": 2.3}, "Ta": {"count": 8, "shortest_Å": 2.59, "mean_Å": 2.9}}, "charge_e": -0.43, "volume_Å³": 18.4, "moment_μB": 0.0}, "jump_Å": 2.05, "neighbours_left_behind": 5, "other_atoms_that_moved_over_1_Å": [], "band": [[0.0, 0.0], [0.5, 0.46], [1.1, 1.25], [1.9, 0.4], [2.0, 0.3], [2.1, 0.34], [2.0, 0.29]], "other_bands'_tops_eV": ["1.25", "1.25", "3.57 (unfinished)", "4.02 (unfinished)"], "moved_with_spin": false, "rise_in_the_cell's_pressure_from_start_to_top_GPa": 0.24}}, {"cell": 3, "barrier_eV": {"PBEsol": 1.27, "RPBE": 1.08}, "end_over_start_eV": {"PBEsol": 0.99, "RPBE": 0.72}, "log10_of_the_hop's_rate_per_s": {"100 °C": {"r²SCAN": -4.7, "PBEsol": -4.2, "RPBE": -1.7, "spread": 3.0}, "400 °C": {"r²SCAN": 3.4, "PBEsol": 3.7, "RPBE": 5.0, "spread": 1.6}}, "in_r²SCAN": {"start's_distance_from_the_void_Å": 1.1, "at_the_start": {"neighbours": {"N": {"count": 2, "shortest_Å": 2.07, "mean_Å": 2.11}, "Ta": {"count": 8, "shortest_Å": 2.81, "mean_Å": 3.05}}, "charge_e": -0.12, "volume_Å³": 18.4, "moment_μB": 0.0}, "host_atoms_displaced_over_1_Å_at_the_start": {}, "rise_in_the_cell's_pressure_on_insertion_GPa": 0.87, "estimated_change_at_a_relaxed_volume_eV": {"solution_energy": -0.01, "barrier": -0.04}, "at_the_top": {"neighbours": {"N": {"count": 2, "shortest_Å": 2.18, "mean_Å": 2.21}, "Ta": {"count": 7, "shortest_Å": 2.67, "mean_Å": 3.06}}, "charge_e": -0.17, "volume_Å³": 19.0, "moment_μB": 0.0}, "moving_most_across_the_top": "N, 2.2 Å from the guest", "at_the_end": {"neighbours": {"N": {"count": 1, "shortest_Å": 2.15, "mean_Å": 2.15}, "Ta": {"count": 6, "shortest_Å": 2.56, "mean_Å": 2.84}}, "charge_e": -0.48, "volume_Å³": 20.0, "moment_μB": 0.0}, "jump_Å": 3.02, "neighbours_left_behind": 9, "other_atoms_that_moved_over_1_Å": ["N 1.6"], "band": [[0.0, 0.0], [0.7, 0.42], [1.4, 0.82], [1.5, 1.37], [1.9, 1.23], [2.3, 1.16], [3.0, 1.1]], "other_bands'_tops_eV": ["1.37 (to no well)", "2.22 (unfinished)", "3.40 (unfinished)"], "moved_with_spin": false, "rise_in_the_cell's_pressure_from_start_to_top_GPa": 0.87}}, {"cell": 3, "solution_energy_eV": {"r²SCAN": 0.91, "PBEsol": 0.62, "RPBE": 1.07}, "end_over_start_eV": {"r²SCAN": 0.32, "PBEsol": 0.21, "RPBE": 0.22}, "log10_of_the_hop's_rate_per_s": {"100 °C": {"r²SCAN": -4.0, "PBEsol": -4.2, "RPBE": -2.4, "spread": 1.8}, "400 °C": {"r²SCAN": 3.8, "PBEsol": 3.7, "RPBE": 4.7, "spread": 1.0}}, "in_r²SCAN": {"start's_distance_from_the_void_Å": 0.1, "at_the_start": {"neighbours": {"N": {"count": 3, "shortest_Å": 2.15, "mean_Å": 2.22}, "Ta": {"count": 7, "shortest_Å": 2.69, "mean_Å": 2.97}}, "charge_e": 0.09, "volume_Å³": 15.6, "moment_μB": 0.0}, "host_atoms_displaced_over_1_Å_at_the_start": {}, "rise_in_the_cell's_pressure_on_insertion_GPa": 0.96, "estimated_change_at_a_relaxed_volume_eV": {"solution_energy": -0.02, "barrier": -0.05}, "at_the_top": {"neighbours": {"N": {"count": 3, "shortest_Å": 1.97, "mean_Å": 2.18}, "Ta": {"count": 7, "shortest_Å": 2.53, "mean_Å": 3.09}}, "charge_e": 0.14, "volume_Å³": 16.5, "moment_μB": 0.0}, "moving_most_across_the_top": "the guest", "at_the_end": {"neighbours": {"N": {"count": 3, "shortest_Å": 2.06, "mean_Å": 2.15}, "Ta": {"count": 8, "shortest_Å": 2.69, "mean_Å": 2.99}}, "charge_e": 0.02, "volume_Å³": 15.6, "moment_μB": 0.0}, "jump_Å": 4.08, "neighbours_left_behind": 9, "other_atoms_that_moved_over_1_Å": [], "band": [[0.0, 0.0], [0.4, 0.26], [1.0, 0.44], [1.5, 0.33], [1.9, 0.52], [2.5, 0.84], [3.0, 1.2], [3.7, 0.53], [4.1, 0.29]], "other_bands'_tops_eV": ["1.21", "1.68 (unfinished)", "1.87 (unfinished)", "2.46 (unfinished)"], "proposed_paths_that_gave_no_band": 1, "moved_with_spin": false, "rise_in_the_cell's_pressure_from_start_to_top_GPa": 0.98}}], "run_times": ["a search for paths on the learned potential PET-MAD-S 1.6 (118 atoms): 5,051 s on 16 vCPUs (AMD EPYC).", "r²SCAN relaxations and elastic bands in our DFT code, for a guest in a void, 13 runs (118 atoms): 28 to 136 s each on one H200.", "searches for saddles and their ends with a learned potential, and not DFT, 7 runs (118 atoms): 34 to 112 s each on one shared H100.", "searches for lower electronic states, and single points in r²SCAN, PBEsol and RPBE, in our DFT code, 4 runs (117 to 118 atoms): 42 to 117 s each on one H200.", "a search for paths on the learned potential PET-MAD-S 1.6, 3 runs (118 atoms): 790 to 1,556 s each on 4 vCPUs (AMD EPYC).", "r²SCAN relaxations and elastic bands in our DFT code, for a guest in a void, 4 runs (118 atoms): 20 to 57 s each on one H100.", "searches for lower electronic states, and single points in r²SCAN, PBEsol and RPBE, in our DFT code, 6 runs (117 to 118 atoms): 45 to 128 s each on one H100.", "r²SCAN relaxation of an element's crystal in our DFT code (1 atoms): 9 s on 8 vCPUs (AMD EPYC).", "PBEsol relaxation of an element's crystal in our DFT code (1 atoms): 9 s on 8 vCPUs (AMD EPYC).", "RPBE relaxation of an element's crystal in our DFT code (1 atoms): 8 s on 8 vCPUs (AMD EPYC)."]}